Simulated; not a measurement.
{"formula": "YIrGe", "space_group": "P4/nmm", "property": "electric field gradients and quadrupole couplings", "method": {"name": "r²SCAN", "program": "dft", "known_error": "These runs use's own PAW data, which differ from the ground state's."}, "notes": ["The gradients are for atoms at rest. Vzz is the tensor's principal value of largest size. A coupling is the size of eQVzz/h, for the isotope's tabulated quadrupole moment Q (Stone, IAEA, INDC(NDS)-0833, 2021).", "Spin–orbit coupling is left out, which can move the gradients at and beside Ir. In our tests it moved some heavy elements' by next to nothing, and Bi's in Bi₂Se₃ by over half."], "caution": "Some of these results are doubtful; see the notes after them.", "structure": {"origin_choice": 2, "cell": {"a": 4.128, "c": 6.896}, "sites": [["Y", "2c", 0.25, 0.25, 0.3162], ["Ir", "2a", 0.75, 0.25, 0], ["Ge", "2c", 0.25, 0.25, 0.7806]], "relaxed_in": "r²SCAN", "starting_structure": "a calculated one from the Alexandria database"}, "values": {"sites": {"Y": {"Vzz_1e21_V_per_m2": -4.42, "asymmetry": 0.0}, "Ir": {"Vzz_1e21_V_per_m2": -5.74, "asymmetry": 0.0, "Vzz_axis": "along c", "isotope": "191Ir", "quadrupole_coupling_size_MHz": 113, "highest_NQR_line_MHz": 56.6}, "Ge": {"Vzz_1e21_V_per_m2": -3.73, "asymmetry": 0.0, "isotope": "73Ge", "quadrupole_coupling_size_MHz": 17.7, "highest_NQR_line_MHz": 2.95}}}, "ground_state": {"method": "r²SCAN", "program": "dft", "energy_above_hull_meV_per_atom": 88, "magnetic_order": "none"}, "notes_on_the_results": {"notes": ["By Löwdin's projections in the DFT code, Ir's d orbitals hold 8.03 electrons, and dxy + dx²−y² − (dxz + dyz)/2 − dz² is −0.08, with z along the axis of Vzz. These counts move charge from anions to cations, so they compare only between sites with like neighbours, and to about 0.03 electron. A positive imbalance makes Vzz more positive, but uneven p orbitals, which aren't counted, often outweigh it.", "The gradient at Ir is less sure than the known error says.", "At Y and Ge, a coarser mesh of k-points may change the gradient by up to a quarter, or by 0.04 × 10²¹ V/m² where it is small.", "The remaining notes are on the crystal's structure and ground state.", "The crystal lies 88 meV per atom above another structure of this formula, one from the Materials Project in space group Pnma."]}, "run_times": {"this_property": ["r²SCAN single point with electric field gradients (6 atoms, 3,200 k-points): 87 s on 4 vCPUs (Intel Xeon).", "r²SCAN single point with electric field gradients on a coarser k-mesh as a check (6 atoms, 1,536 k-points): 47 s on 4 vCPUs (Intel Xeon).", "r²SCAN single point (6 atoms, 720 k-points): 15 s on 4 vCPUs (Intel Xeon).", "Together these used 9.9 vCPU-minutes."]}}